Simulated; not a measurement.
{"formula": "Na3AmI6", "space_group": "C2", "property": "band gap", "method": {"name": "HSE06, without phonons or spin–orbit coupling", "program": "our DFT code", "known_error": "We have no test on such magnets, and in our tests on four magnetic dioxides of actinides HSE06 missed the measured gap by 0.3 eV on average."}, "notes": ["Whether the gap is direct is judged in the zone of the magnetic cell, which is twice as large as the crystal's primitive cell and folds its bands.", "With americium this gap may depend on the code: in our one test, of its diiodide, VASP's was 0.4 eV narrower than our DFT code's.", "Spin–orbit coupling, which is left out, splits a partly filled f shell, and may change this gap markedly.", "The remaining notes are on the crystal's structure and ground state.", "Nearly all the compounds of Am from which the hull is built are copies of like elements' compounds, so a missing competing phase is likelier than usual.", "A partly filled 5f shell has several states in r²SCAN, and a calculation can end in one that is up to 0.1 eV per atom above the lowest, with another gap and another ranking of the magnetic orders. In our tests against measurement, r²SCAN bound trivalent americium too weakly, by about 0.8 eV for each Am atom, and tetravalent by 0.4. So it can make americium divalent where it really isn't.", "The ground state's moments on americium are the spins alone, without the orbital moments that spin–orbit coupling brings. In trivalent americium, the usual kind, the orbital moment cancels the spin, so americium may really have no moment.", "r²SCAN puts the filled 5f levels of americium too high and the empty ones too low, so the real gap may be much wider than r²SCAN's, as it was by 1.5 to 2 eV in our tests of three dioxides.", "r²SCAN+rVV10 can choose the wrong magnetic order, or give one to a crystal that really has none."], "caution": "The crystal's structure or ground state is in some doubt; see the notes after the results.", "structure": {"cell": {"a": 7.866, "b": 13.573, "c": 7.602, "beta": 110.25}, "sites": [["Na", "2a", 0, 0, 0], ["Na", "2a", 0, 0.3361, 0], ["Na", "2b", 0, 0.8365, 0.5], ["Am", "2a", 0, 0.6668, 0], ["I", "4c", 0.2463, 0.8302, 0.2487], ["I", "4c", 0.2444, 0.6683, 0.7561], ["I", "4c", 0.2476, 0.5047, 0.249]], "relaxed_in": "r²SCAN+rVV10", "starting_structure": "a guess, made by putting other elements into another crystal's structure, with its cell estimated from like compounds, by learned potentials and a fit to DFT's volumes"}, "values": {"band_gap_eV": 1.78, "gap_type": "indirect", "least_direct_gap_eV": 1.87, "band_gap_with_spin_orbit_eV": null}, "ground_state": {"method": "r²SCAN+rVV10", "program": "our DFT code", "energy_above_hull_meV_per_atom": 19, "band_gap_eV": 0.38, "band_gap_with_spin_orbit_eV": 0.32, "magnetic_order": "antiferromagnetic", "kind_of_order_is_decided_in_this_method": false}, "notes_on_the_results": {"notes": ["HSE06 with spin–orbit coupling isn't set up here for magnets. The change that the coupling makes in r²SCAN+rVV10 would leave a gap of 1.72 eV, but what it does to this partly filled shell there needn't hold in HSE06.", "The remaining notes are on the crystal's structure and ground state.", "The magnetic order is undecided, since the lowest states are too close to rank with confidence. The spins lie 7.6 Å or more apart and hardly couple, so they would be paramagnetic at all but the lowest temperatures.", "The gap depends on the order: in r²SCAN+rVV10 and on the same k-points, another state, with a net moment of 6.0 μB per formula unit, has a gap that is 0.14 eV narrower.", "The ground state's band edges weren't searched for again with spin–orbit coupling, so its gap with that may be too wide."]}, "run_times": {"this_property": ["Our DFT code, HSE06 single point with band energies, 2 runs (20 atoms, 12 k-points, bands at 7 k-points, spin-polarised): 15 to 36 min each on 32 vCPUs.", "Our DFT code, PBEsol+U single point, 2 runs (20 atoms, 4 k-points, spin-polarised): 41 to 97 s each on 4 vCPUs (Intel Xeon).", "Our DFT code, PBEsol+U search for the lowest filling of the orbitals (20 atoms, 4 k-points, spin-polarised, light settings): 2.9 min on 4 vCPUs (Intel Xeon).", "Together these used 28 vCPU-hours."]}}